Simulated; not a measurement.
{"capacitor": "A film of tetragonal (P4mm) KNbO₃ (001), 16 cation planes thick, ending in NbO₂ below and KO above, at the polar bulk's lattice, between Ag(001) electrodes", "model": "It's a periodic stack at 0 K, which starts as one domain with abrupt, coherent interfaces, though the search may move their outermost anions. One slab of the electrode joins the film's top to the next image's bottom, which shorts the capacitor. The cell's area is 15.8 Å², each plane has 1 of the film's cations, and the electrodes are strained onto it. All but three planes at each face of the film move sideways as one, so in its middle the octahedra can't tilt, nor the film polarise in its plane. Each electrode is centred on the fourfold axis of a simple perovskite's cell, and the stack is held to whatever symmetry it has.", "method": "Plane-wave PAW DFT in VASP 6.6.1 at 520 eV, with 9 irreducible k-points, Gaussian smearing of 0.15 eV and no spin. For each face the learned potential PET-MAD proposed structures, from the registries that keep a simple perovskite's fourfold axis, at one orientation of the electrode. Where it found several low ones, they were ranked by three DFT steps each, in a film of 9 cation planes whose middle was held as in the bulk. The whole stack's atoms and its third cell vector were then relaxed in r²SCAN+rVV10, with PET-MAD proposing the steps. Every other method is a single point on that structure. A barrier is the distance from the Fermi level to the film's band edge, extrapolated to its outermost cations along the straight line of the electrostatic potential at its middle's atoms, whose slope is the field. In a polar (001) fluorite that line is fitted with a tail from each face, which falls to 31% a plane, so its field is the one that the middle would have without the faces' distortions. r²SCAN+rVV10's edges are those of a crystal that repeats the film's middle, on a Γ-centred mesh and without spin–orbit coupling. Each other method's edges are those, moved by its difference from r²SCAN+rVV10 in the bulk. r²SCAN+rVV10, PBEsol, LDA and RPBE, whose gaps are too small, are each self-consistent in the whole stack, as is TASK, whose gap is wider. The values with HSE06's edges keep r²SCAN+rVV10's potential and Fermi level in the stack. The polarisation is the Berry phase of the crystal that repeats the middle, and the displacement field adds the electrons' response to the film's field, by PBEsol's optical permittivity. A layer's offset is null where it lacks a fifth or more of the bulk's anions. A contact is a pair within 1.2 times the sum of its covalent radii, and isn't a bond where anions lie between two metals.", "known_errors": "These ideal interfaces miss our marks against measured ones, which are rough, oxidised and full of defects. Our 52 barriers with HSE06's edges are a mean of 0.6 eV (28%) off, counting three that we couldn't calculate as wholly wrong, and their changes between electrodes 0.47 eV (94%), with 71% of signs right. In GaN the Fermi level always came out too near the valence band, by up to 1.2 eV. In our own tests, HSE06 in the whole stack differed from its edges alone by a mean of 0.15 eV, and by up to 0.7 (25%). An electrode twice as thick moved two stacks' barriers by up to 0.07 eV (3%), and Quantum ESPRESSO matched VASP's PBEsol barriers to a mean of 0.01 eV (under 1%). The barriers' changes on switching also miss our mark. Eight are a mean of 0.7 eV (130%) from measured ones, which is worse than guessing no change. SrRuO₃'s screening length on BaTiO₃ is 2.1 and 3.4 times two measured ones. An electrode twice as thick moved two stacks' changes by 0.05 eV (14 and 10%). Faces of nearly the same energy can have very different barriers, and the search can miss a lower one. Between HfO₂, Hf₀.₅Zr₀.₅O₂ and ZrO₂ on one electrode, beyond the usual shift between those films, 30% of the barriers differed by over 0.25 eV (14% of their mean), and the worst by 2.5 eV, which can reverse the change on switching. So such a difference may come from the face that was found, and not from the film or electrode.", "numerical_checks": {"polarised_upwards": "The relaxation took 12 DFT points, and left a largest force of 0.009 eV/Å. A single point with spin kept some moments, but changed the energy by under 0.005 eV a cell, which is too little to tell whether the stack is magnetic. A finer k-mesh moves PBEsol's barriers by up to 0.123 eV (7.9% of its gap), and the voltage across the film from 1.045 to 1.026 V (by 2%).", "polarised_downwards": "The relaxation took 13 DFT points, and left a largest force of 0.016 eV/Å. A single point with spin kept some moments, but changed the energy by under 0.005 eV a cell, which is too little to tell whether the stack is magnetic. A finer k-mesh moves PBEsol's barriers by up to 0.122 eV (7.9% of its gap), and the voltage across the film from 1.067 to 1.050 V (by 2%)."}, "doubts": ["Some of these results are doubtful; see the notes after them."], "the_film's_bulk": {"lattice": "stress-free", "atoms_in_its_cell": 5, "that_cell's_r²SCAN+rVV10_edges_A": [3.97, 3.97, 4.063], "angles_deg": [90.0, 90.0, 90.0], "gaps_eV": {"r²SCAN+rVV10": 1.98, "PBEsol": 1.55, "LDA": 1.53, "RPBE": 1.64, "TASK": 2.44, "HSE06": 2.91}, "the_polar_phase's_r²SCAN+rVV10_polarisation_across_the_film_uC_per_cm2": 37.8, "its_PBEsol_optical_permittivity": 5.02}, "the_electrodes": {"crystal": "fcc Ag", "face": "Ag(001)", "r²SCAN+rVV10_bulk_a_b_c_A": [4.084, 4.084, 4.084], "principal_strains_to_fit_the_film_percent": [-2.8, -2.8], "atomic_planes": 5, "atoms_in_its_first_plane": {"Ag": 2}}, "polarised_upwards": {"outcome": "It stays polar, with 120% of the bulk's polarisation across its middle.", "between_the_outermost_cation_planes_A": 30.6, "barriers_at_the_bottom_and_top_eV": {"r²SCAN+rVV10": {"for_electrons": [-0.57, 0.57], "for_holes": [2.56, 1.42]}, "LDA": {"for_electrons": [-0.57, 0.44], "for_holes": [2.1, 1.09]}, "RPBE": {"for_electrons": [-0.55, 0.46], "for_holes": [2.2, 1.19]}, "TASK": {"for_electrons": [-0.58, 0.67], "for_holes": [3.03, 1.78]}, "PBEsol_on_a_finer_k-mesh": {"for_electrons": [-0.45, 0.57], "for_holes": [2.01, 0.99]}}, "r²SCAN+rVV10_in_the_middle": {"upward_polarisation_of_its_structure_at_no_field_uC_per_cm2": 45.3, "upward_displacement_field_uC_per_cm2": 46.9, "strain_across_the_film_percent": 0.9}, "r²SCAN+rVV10_cation_planes_from_the_bottom": {"height_A": [0.0, 1.98, 4.12, 6.1, 8.22, 10.2, 12.32, 14.3, 16.42, 18.4, 20.52, 22.5, 24.62, 26.6, 28.74, 30.6], "cations'_offset_above_their_layer's_anions_A": [0.25, 0.16, 0.22, 0.15, 0.2, 0.15, 0.2, 0.15, 0.2, 0.15, 0.2, 0.15, 0.2, 0.15, 0.2, 0.03], "that_offset_in_the_bulk_A": [0.16, 0.11, 0.16, 0.11, 0.16, 0.11, 0.16, 0.11, 0.16, 0.11, 0.16, 0.11, 0.16, 0.11, 0.16, 0.11], "states_at_the_Fermi_level_per_eV_and_cation": [0.54, 0.006, 0.33, 0.0029, 0.096, 0.00071, 0.0059, 4.1e-05, 0.00012, 8.8e-07, 1.1e-05, 2.1e-07, 0.00012, 2.5e-05, 0.0027, 0.012], "cations'_mean_Bader_charge_e": [2.68, 0.84, 2.8, 0.83, 2.82, 0.83, 2.83, 0.83, 2.83, 0.83, 2.83, 0.83, 2.83, 0.84, 2.8, 0.82]}, "r²SCAN+rVV10_interfaces": {"bottom": {"outermost_cations_to_the_electrode's_first_plane_A": 2.71, "that_plane's_buckling_A": 0.0, "outermost_non-metals'_heights_beyond_those_cations_A": {"O": [0.25, 0.25]}, "contacts_from_the_film_to_the_electrode": [{"pair": "O–Ag", "per_nm2": 12.7, "shortest_and_mean_A": [2.46, 2.46]}, {"pair": "Nb–Ag", "per_nm2": 25.4, "shortest_and_mean_A": [3.36, 3.36]}], "Bader_charge_of_the_electrode's_nearer_half_e_per_nm2": 0.72, "outermost_non-metals'_mean_Bader_charges_e": {"O": -1.21}, "search": "PET-MAD relaxed 4 structures, and DFT tried 2. In J/m² over the chosen one, as the mean of both polarities, they had 0.00, 0.34 in r²SCAN+rVV10, roughly, and 0.00, 0.23 on PET-MAD."}, "top": {"outermost_cations_to_the_electrode's_first_plane_A": 2.89, "that_plane's_buckling_A": 0.32, "outermost_non-metals'_heights_beyond_those_cations_A": {"O": [-0.03]}, "contacts_from_the_film_to_the_electrode": [{"pair": "K–Ag", "per_nm2": 31.7, "shortest_and_mean_A": [3.04, 3.74]}], "Bader_charge_of_the_electrode's_nearer_half_e_per_nm2": 0.16, "outermost_non-metals'_mean_Bader_charges_e": {"O": -1.15}, "search": "PET-MAD relaxed 4 structures, and DFT tried 2. In J/m² over the chosen one, as the mean of both polarities, they had 0.00, 0.06 in r²SCAN+rVV10, roughly, and 0.00, 0.09 on PET-MAD."}}, "r²SCAN+rVV10_structure": {"formula": "Nb8O24K8Ag10", "cell_A": [[3.97, 0.0, 0.0], [0.0, 3.97, 0.0], [0.0, 1.985, 44.573]], "atoms_x_y_z_A": "Ag 0.00 0.00 -4.79; Ag 1.98 1.98 -4.77; Ag 1.98 0.00 -2.71; Ag 0.00 1.98 -2.71; O 1.98 0.00 -0.25; O 0.00 1.98 -0.25; Nb 1.98 1.98 0.00; O 1.98 1.98 1.81; K 0.00 0.00 1.98; O 1.98 0.00 3.90; O 0.00 1.98 3.90; Nb 1.98 1.98 4.12; O 1.98 1.98 5.95; K 0.00 0.00 6.10; O 1.98 0.00 8.02; O 0.00 1.98 8.02; Nb 1.98 1.98 8.22; O 1.98 1.98 10.05; K 0.00 0.00 10.20; O 1.98 0.00 12.12; O 0.00 1.98 12.12; Nb 1.98 1.98 12.32; O 1.98 1.98 14.15; K 0.00 0.00 14.30; O 1.98 0.00 16.22; O 0.00 1.98 16.22; Nb 1.98 1.98 16.42; O 1.98 1.98 18.25; K 0.00 0.00 18.40; O 1.98 0.00 20.32; O 0.00 1.98 20.32; Nb 1.98 1.98 20.52; O 1.98 1.98 22.35; K 0.00 0.00 22.50; O 1.98 0.00 24.42; O 0.00 1.98 24.42; Nb 1.98 1.98 24.62; O 1.98 1.98 26.46; K 0.00 0.00 26.60; O 1.98 0.00 28.54; O 0.00 1.98 28.54; Nb 1.98 1.98 28.74; O 1.98 1.98 30.57; K 0.00 0.00 30.60; Ag 1.98 1.98 33.32; Ag 0.00 0.00 33.64; Ag 0.00 1.98 35.58; Ag 1.98 0.00 35.59; Ag 1.98 1.98 37.69; Ag 0.00 0.00 37.69"}}, "polarised_downwards": {"outcome": "Its polarisation reversed.", "between_the_outermost_cation_planes_A": 30.6, "barriers_at_the_bottom_and_top_eV": {"r²SCAN+rVV10": {"for_electrons": [-0.58, 0.58], "for_holes": [2.56, 1.4]}, "PBEsol": {"for_electrons": [-0.58, 0.49]}, "LDA": {"for_electrons": [-0.58, 0.45], "for_holes": [2.11, 1.08]}, "RPBE": {"for_electrons": [-0.56, 0.48], "for_holes": [2.21, 1.17]}, "TASK": {"for_electrons": [-0.59, 0.69], "for_holes": [3.04, 1.76]}, "PBEsol_on_a_finer_k-mesh": {"for_electrons": [-0.46, 0.59], "for_holes": [2.02, 0.97]}}, "r²SCAN+rVV10_in_the_middle": {"upward_polarisation_of_its_structure_at_no_field_uC_per_cm2": 45.4, "upward_displacement_field_uC_per_cm2": 47.1, "strain_across_the_film_percent": 1.0}, "r²SCAN+rVV10_cation_planes_from_the_bottom": {"height_A": [0.0, 1.98, 4.12, 6.1, 8.22, 10.2, 12.32, 14.3, 16.42, 18.41, 20.52, 22.51, 24.62, 26.61, 28.75, 30.6], "cations'_offset_above_their_layer's_anions_A": [0.25, 0.16, 0.22, 0.15, 0.2, 0.15, 0.2, 0.15, 0.2, 0.15, 0.2, 0.15, 0.2, 0.15, 0.2, 0.03], "that_offset_in_the_bulk_A": [-0.16, -0.11, -0.16, -0.11, -0.16, -0.11, -0.16, -0.11, -0.16, -0.11, -0.16, -0.11, -0.16, -0.11, -0.16, -0.11], "states_at_the_Fermi_level_per_eV_and_cation": [0.54, 0.0061, 0.33, 0.0028, 0.092, 0.00067, 0.0049, 3.4e-05, 9.4e-05, 7.1e-07, 1.1e-05, 2e-07, 0.00012, 2.4e-05, 0.0027, 0.012], "cations'_mean_Bader_charge_e": [2.68, 0.84, 2.8, 0.83, 2.82, 0.83, 2.83, 0.83, 2.83, 0.83, 2.83, 0.83, 2.83, 0.84, 2.81, 0.82]}, "r²SCAN+rVV10_interfaces": {"bottom": {"outermost_cations_to_the_electrode's_first_plane_A": 2.71, "that_plane's_buckling_A": 0.0, "outermost_non-metals'_heights_beyond_those_cations_A": {"O": [0.25, 0.25]}, "contacts_from_the_film_to_the_electrode": [{"pair": "O–Ag", "per_nm2": 12.7, "shortest_and_mean_A": [2.46, 2.46]}, {"pair": "Nb–Ag", "per_nm2": 25.4, "shortest_and_mean_A": [3.36, 3.36]}], "Bader_charge_of_the_electrode's_nearer_half_e_per_nm2": 0.72, "outermost_non-metals'_mean_Bader_charges_e": {"O": -1.21}, "search": "PET-MAD relaxed 4 structures, and DFT tried 2. In J/m² over the chosen one, as the mean of both polarities, they had 0.00, 0.34 in r²SCAN+rVV10, roughly, and 0.00, 0.23 on PET-MAD."}, "top": {"outermost_cations_to_the_electrode's_first_plane_A": 2.89, "that_plane's_buckling_A": 0.32, "outermost_non-metals'_heights_beyond_those_cations_A": {"O": [-0.03]}, "contacts_from_the_film_to_the_electrode": [{"pair": "K–Ag", "per_nm2": 31.7, "shortest_and_mean_A": [3.05, 3.74]}], "Bader_charge_of_the_electrode's_nearer_half_e_per_nm2": 0.15, "outermost_non-metals'_mean_Bader_charges_e": {"O": -1.15}, "search": "PET-MAD relaxed 4 structures, and DFT tried 2. In J/m² over the chosen one, as the mean of both polarities, they had 0.00, 0.06 in r²SCAN+rVV10, roughly, and 0.00, 0.09 on PET-MAD."}}, "r²SCAN+rVV10_structure": {"formula": "K8O24Nb8Ag10", "cell_A": [[3.97, 0.0, 0.0], [0.0, 3.97, 0.0], [0.0, 1.985, 44.577]], "atoms_x_y_z_A": "Ag 1.98 0.00 -6.88; Ag 0.00 1.98 -6.88; Ag 0.00 0.00 -4.79; Ag 1.98 1.98 -4.77; Ag 1.98 0.00 -2.71; Ag 0.00 1.98 -2.71; O 1.98 0.00 -0.25; O 0.00 1.98 -0.25; Nb 1.98 1.98 0.00; O 1.98 1.98 1.81; K 0.00 0.00 1.98; O 1.98 0.00 3.90; O 0.00 1.98 3.90; Nb 1.98 1.98 4.12; O 1.98 1.98 5.95; K 0.00 0.00 6.10; O 1.98 0.00 8.02; O 0.00 1.98 8.02; Nb 1.98 1.98 8.22; O 1.98 1.98 10.05; K 0.00 0.00 10.20; O 1.98 0.00 12.12; O 0.00 1.98 12.12; Nb 1.98 1.98 12.32; O 1.98 1.98 14.15; K 0.00 0.00 14.30; O 1.98 0.00 16.22; O 0.00 1.98 16.22; Nb 1.98 1.98 16.42; O 1.98 1.98 18.25; K 0.00 0.00 18.41; O 1.98 0.00 20.32; O 0.00 1.98 20.32; Nb 1.98 1.98 20.52; O 1.98 1.98 22.36; K 0.00 0.00 22.51; O 1.98 0.00 24.43; O 0.00 1.98 24.43; Nb 1.98 1.98 24.62; O 1.98 1.98 26.46; K 0.00 0.00 26.61; O 1.98 0.00 28.55; O 0.00 1.98 28.55; Nb 1.98 1.98 28.75; O 1.98 1.98 30.57; K 0.00 0.00 30.60; Ag 1.98 1.98 33.34; Ag 0.00 0.00 33.65; Ag 1.98 0.00 35.60; Ag 0.00 1.98 35.60"}}, "notes_on_the_results": {"doubts": ["With the film polarised upwards, a finer k-mesh moves PBEsol's barriers by up to 0.123 eV (7.9% of its gap), and the voltage across the film from 1.045 to 1.026 V (by 2%).", "With the film polarised upwards, in r²SCAN+rVV10 a band edge at a face is past the Fermi level, so carriers have spilled into the film. ", "With the film polarised downwards, it didn't keep its starting state throughout. Its polarisation reversed.", "With the film polarised downwards, a finer k-mesh moves PBEsol's barriers by up to 0.122 eV (7.9% of its gap), and the voltage across the film from 1.067 to 1.050 V (by 2%).", "With the film polarised downwards, in r²SCAN+rVV10 a band edge at a face is past the Fermi level, so carriers have spilled into the film. "]}, "run_times": ["r²SCAN+rVV10 relaxation of the film's bulk crystal in VASP (5 atoms): 540 s on 32 vCPUs (AMD EPYC).", "r²SCAN+rVV10, PBEsol, LDA, RPBE, TASK band edges of the film's bulk crystal in VASP (5 atoms): 44 s on 32 vCPUs (AMD EPYC).", "HSE06 band edges of the film's bulk crystal in VASP (5 atoms): 736 s on 32 vCPUs (AMD EPYC).", "r²SCAN+rVV10 Berry phases and PBEsol optical permittivity of the film's bulk crystal in VASP (5 atoms): 486 s on 32 vCPUs (AMD EPYC).", "r²SCAN+rVV10 relaxation of an electrode's bulk crystal in VASP (4 atoms): 285 s on 16 vCPUs (AMD EPYC).", "search for an interface's structure with the learned potential PET-MAD, 4 runs (27 to 28 atoms): 23 to 41 s each on 8 vCPUs (AMD EPYC, Intel Xeon).", "first relaxation of a capacitor with the learned potential PET-MAD, 6 runs (32 to 50 atoms): 10 to 31 s each on 8 vCPUs (AMD EPYC, Intel Xeon).", "r²SCAN+rVV10 relaxation of a capacitor in VASP, with steps from PET-MAD, 8 runs (32 to 50 atoms): 404 to 2,877 s each on 32 vCPUs (AMD EPYC, Intel Xeon).", "r²SCAN+rVV10 single point of a capacitor in VASP, with Bader charges by critic2, 4 runs (50 atoms): 429 to 733 s each on 32 vCPUs (AMD EPYC, Intel Xeon).", "PBEsol, LDA, RPBE single points of a capacitor in VASP, 2 runs (50 atoms): 385 to 451 s each on 32 vCPUs (Intel Xeon).", "PBEsol single point of a capacitor in VASP, 2 runs (50 atoms): 370 to 377 s each on 32 vCPUs (AMD EPYC).", "r²SCAN+rVV10 single point of a capacitor with spin in VASP, 2 runs (50 atoms): 924 to 1,134 s each on 32 vCPUs (AMD EPYC, Intel Xeon).", "TASK single point of a capacitor in VASP, 2 runs (50 atoms): 363 to 410 s each on 32 vCPUs (AMD EPYC).", "r²SCAN+rVV10 band edges and Berry phase of a crystal that repeats the film's middle in VASP, 2 runs (5 atoms): 73 to 210 s each on 32 vCPUs (AMD EPYC)."]}